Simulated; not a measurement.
{"formula": "YZnPO", "space_group": "R-3m", "property": "point defect", "of": {"defect": "Zn vacancy"}, "method": {"name": "DD-RSH-CAM supercell at one k-point, with the atoms held where r²SCAN left them after a search in PBEsol, and corrected for its size", "program": "VASP 6.6.1, with our DFT code for the band gap and the permittivities, and pydefect 0.10.1 for the correction", "known_error": "This sort of defect wasn't checked systematically, but donors' levels deeper than 0.1 eV were 0.4 eV from measured ones on average, and anion vacancies' 0.2 eV."}, "notes": ["Charges from +2 to −2 were calculated, in a supercell of 56 atoms whose images lie 10.3 Å apart. There, at one mean-value k-point, away from Γ, VASP relaxed 21 defect structures with PBEsol, and then, with r²SCAN, the best at each charge that the defect held. A relaxation stops, often at its first step in the second functional, once it is predicted to gain under 4 meV more in the first or 8 meV in the second, and that gain is counted. One that runs out of steps may have up to 50 meV left. The size correction (after Kumagai and Oba) uses a static permittivity of 16 to 21 by axis.", "In our tests on nine oxides of Zn, Cd or main-group metals, DD-RSH-CAM's gap was always wider than the measured one, by 0.7 eV on average. So this gap may be too wide, and levels may lie nearer one edge or both than is given.", "The remaining notes are on the crystal's structure and ground state.", "The gap in r²SCAN is typically 20 to 30% too narrow, by our tests."], "caution": "Some of these results are doubtful; see the notes after them.", "structure": {"cell": {"a": 3.875, "c": 30.299}, "sites": [["Y", "6c", 0, 0, 0.1203], ["Zn", "6c", 0, 0, 0.3037], ["P", "6c", 0, 0, 0.3877], ["O", "6c", 0, 0, 0.1945]], "relaxed_in": "r²SCAN", "starting_structure": "a calculated one from the Materials Project"}, "values": {"host_band_gap_eV": 2.28, "stable_charges": [2, -2], "further_charges_may_be_stable": true, "transition_levels": [{"charges": "+2/-2", "above_valence_band_eV": 0.1, "below_conduction_band_eV": 2.19}]}, "ground_state": {"method": "r²SCAN", "program": "our DFT code", "energy_above_hull_meV_per_atom": 0, "magnetic_order": "none"}, "notes_on_the_results": {"notes": ["VASP then ran DD-RSH-CAM on five of the defect's structures and on the perfect cell, with the atoms held. Those are the states that were stable in r²SCAN or might become so, and the hybrid hasn't tested any other charge. The valence-band top is the perfect cell's highest level, moved by r²SCAN's step from its k-point to the true top, and the gap of 2.3 eV is DD-RSH-CAM's by our DFT code. DD-RSH-CAM's share of exact exchange falls from 100% at short range to 13% at long range, which is the inverse of the crystal's electronic permittivity, and is half way between at 0.4 Å.", "As the Fermi level rises through the gap, the defect's charge goes from +2 to −2. (+2/−2) lies 0.10 eV above the valence-band top and 2.19 eV below the conduction-band bottom. It takes more than one electron at once (negative U), and there the charge +1 lies 0.66 eV higher, 0 lies 0.08 eV higher by a hydrogen-like estimate and −1 lies 0.00 eV higher by a hydrogen-like estimate.", "Counting from the valence-band top, the study from r²SCAN's energies, in HSE06's gap of 2.0 eV, has (0/−1) shallow, about 0.023 eV from the valence-band top by a hydrogen-like model; (−1/−2) shallow, about 0.094 eV from the valence-band top by a hydrogen-like model.", "At a charge of −2, its 4 nearest P (at first 2.36 to 2.54 Å away) move by under 0.05 Å on average, and its 3 nearest Zn (at first 2.87 Å away) move about 0.2 Å inwards. At a charge of +2, one P atom nearby moves 2.3 Å, into the empty site, and then has 3 P at 2.24 to 2.29 Å.", "In DD-RSH-CAM some of the charge is in a band at a charge of −1, so that state is left out.", "At a charge of 0 or above, the vacancy's holes can bond the anions around it in many ways. So further starting structures brought those anions together, or moved one towards the empty site. The most promising new structures, if any, were also relaxed in r²SCAN, and count where it finds them clearly lower. A still lower one isn't ruled out. That near the valence-band top, and at so high a charge, (+2/−2) may not lie in the gap at all, given the error of the correction for the cell's size.", "These further numbers aren't settled. A state at a charge of −1 isn't counted, since some of the charge is in a band. If it is counted, then by DD-RSH-CAM's own states, at +2, +1, 0, −1 and −2, (−1/−2) lies 0.54 eV above the valence-band top. The energy of so spread a hole depends on the cell. At its one k-point, the perfect crystal's highest filled level lies 0.24 eV below the valence-band top, and the hole gains up to 0.25 eV by exchange with itself.", "At a charge of +2 it has in effect become P on Zn's site beside a vacancy of P. No barrier to that change was calculated, so a plain vacancy may persist, with other levels. Only the nearest neighbours are listed, so longer bonds may be left out.", "A charge of 0 or −1 came out stable in r²SCAN, and here its energy is only an estimate, so the level that skips it may be false.", "The remaining notes are on the crystal's structure and ground state.", "Learned potentials relaxed some other structures of this formula and put them higher, and DFT didn't calculate them, so one may still be lower."]}, "run_times": {"this_property": ["Our DFT code, r²SCAN DFPT permittivity and Born charges with their ground state (8 atoms, 121 k-points, further k-points of its own for the field's response): 18 s on 16 vCPUs (AMD EPYC).", "Our DFT code, RPA@r²SCAN dielectric matrix at one q-point with its ground state (8 atoms, 4 k-points, 1,179 empty bands, 150 eV screening cutoff): 8 s on 16 vCPUs (AMD EPYC).", "Our DFT code, DD-RSH-CAM single point (8 atoms, 100 k-points): 14 s on 16 vCPUs (AMD EPYC).", "Our DFT code, DD-RSH-CAM's screened stand-in single point with band energies (8 atoms, 100 k-points, bands at 2 k-points): 52 s on 16 vCPUs (AMD EPYC).", "Our DFT code, r²SCAN single point (8 atoms, 100 k-points): 6 s on 4 vCPUs (AMD EPYC).", "Our DFT code, HSE06 single point with band energies (8 atoms, 100 k-points, bands at 2 k-points): 32 s on 16 vCPUs (AMD EPYC).", "Our DFT code, r²SCAN single point with band energies (8 atoms, 169 k-points, bands at 4 k-points): 7 s on 4 vCPUs (AMD EPYC).", "Our DFT code, r²SCAN DFPT Γ-point phonons, permittivity and Born charges with their ground state (8 atoms, 121 k-points, further k-points of its own for the field's response): 25 s on 16 vCPUs (AMD EPYC).", "pydefect, finite-size charge corrections, 22 runs: 2 to 3 s each on 4 vCPUs (AMD EPYC), summing to 59 s.", "Its runs, timed or not, include those on the perfect crystal, and the semilocal search for the defect's structures."]}}